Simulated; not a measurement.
{"formula": "Mn4InC2As", "space_group": "P-6m2", "property": "optical response and colour of a metal", "method": {"name": "r²SCAN", "program": "dft", "known_error": "In our tests on 21 metals, its reflectance near 633 nm missed the measured one by 4 percentage points in the median, but by 19 to 28 in copper, TiN and AuAl₂, and in an earlier test by 38 in VN."}, "notes": ["The spectrum is that of independent particles, without local fields or spin–orbit coupling. The free electrons' damping isn't calculated, but taken as 0.1 eV. The transitions between bands are smeared by 0.1 eV, and their lifetimes, which would smooth peaks and dips, are left out.", "A reflectance is a flat surface's at normal incidence, and the colour is that of its mirror reflection in daylight. They and ε are means over polarisations. The film is free-standing and has that mean ε, and the sunlight is AM1.5G. The sphere is far smaller than the wavelength, and a value for a range is a mean over photon energy. The dip is the lowest clear local minimum from 390 to 750 nm, and its place is only rough.", "These are the figures of the magnetic order that is given, and can change much with that order. The plasma energy and colour can be far off if the moments are false.", "The remaining notes are on the crystal's structure and ground state.", "r²SCAN can give a metal moments that are too large, or that the real one lacks, and can choose the wrong order."], "caution": "Some of these results are doubtful; see the notes after them.", "values": {"unscreened_plasma_energy_of_free_electrons_eV": null, "polarisation_of_plasmon_and_onset": "none, as they are those of the mean ε", "lowest_plasmon_eV": null, "interband_onset_eV": null, "reflectance_percent": {"450 nm": 53, "550 nm": 54, "633 nm": 54, "650 nm": 53}, "permittivity_at_633_nm": {"ε1": 13, "ε2": 29}, "dip_in_reflectance": {"wavelength_nm": 690, "reflectance_percent": 50}, "interband_ε2": {"0.5 eV": 32, "0.75 eV": 40, "1 eV": 29, "1.25 eV": 38, "1.5 eV": 34, "2 eV": 30, "3 eV": 20, "5 eV": 9.7}, "colour_CIELAB": {"L*": 78, "a*": 2, "b*": 1, "C*": 2}, "sunlight_absorbed_by_an_opaque_piece_percent": 45, "daylight_through_a_10_nm_film_percent": 18, "width_of_hyperbolic_range_eV": 0.0, "absorption_of_a_small_sphere_in_water_um2_per_um3": {"400 to 700 nm": 10, "700 to 1350 nm": 3.5}, "mean_interband_ε2_from_800_to_2500_nm": 35}, "structure": {"cell": {"a": 3.041, "c": 12.104}, "sites": [["Mn", "2g", 0, 0, 0.354], ["Mn", "2h", "1/3", "2/3", 0.1879], ["In", "1a", 0, 0, 0], ["C", "2i", "2/3", "1/3", 0.2619], ["As", "1d", "1/3", "2/3", 0.5]], "relaxed_in": "r²SCAN", "starting_structure": "a calculated one from the Open Quantum Materials Database"}, "ground_state": {"method": "r²SCAN", "program": "dft", "energy_above_hull_meV_per_atom": 126, "magnetic_order": "antiferromagnetic"}, "notes_on_the_results": {"notes": ["In this method it is a semimetal, whose few free carriers depend on how the Fermi level is smeared. Their plasma energy comes out about 1.3 eV (1.2 across c and 1.4 along c), which is too rough to count as a value, and the plasmon gets none either.", "Up to 8 eV, the mean ε₂ of the transitions between bands has local peaks of 40 at 0.8 eV, 38 at 1.3 eV and 30 at 2.0 eV. It is already over 1 at 0.3 eV, the lowest energy that is looked at, so no onset is given.", "At 633 nm, by axis, ε is 14 + 34i across c and 11 + 18i along c. Depending on the polarisation, it reflects 58% across c and 47% along c, a contrast of 11 points.", "Between 0.5 and 5 eV, a small sphere of it in water absorbs with its most prominent peak at 1.72 eV, where its cross-section for each volume is 6.6 μm² per μm³ and ε is 3.0 + 16i for the polarisation that absorbs most. By 5 eV that cross-section has risen further, to 53. The sphere's plasmon needs ε₁ near −3.5 and a small ε₂.", "From 3.09 eV to 3.69 eV, ε₁ is negative for one polarisation and positive for another, and that is the widest of several such stretches. But to count as hyperbolic it has to be larger in size than ε₂ in both, and no such range is 0.05 eV wide. Within that stretch it comes nearest at 3.63 eV, where ε is −1.3 + 18i across c and 1.4 + 18i along c."]}, "run_times": {"this_property": ["r²SCAN single point with independent-particle optics (8 atoms, 1,024 k-points, 101 bands, k·p interpolation between the k-points, spin-polarised): 60 s on 16 vCPUs (Intel Xeon)."]}}